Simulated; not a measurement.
{"formula": "Tl2Ni(SO4)2·6H2O", "space_group": "P2_1/c", "property": "band gap and magnetic moments under pressure", "method": {"name": "r²SCAN+U (U = 2.4 eV on Ni), from cells of slightly less and more volume with the shape and atoms relaxed, at 0 K", "program": "dft", "known_error": "In our tests of r²SCAN on nine mostly stiff crystals without moments, the gap's dE/d ln V was on average 1.0 eV from the measured one and its dE/dP 7 meV per GPa, though a soft crystal's error per GPa can be many times that, and those tests say nothing of a magnet's slopes."}, "notes": ["The slopes leave out spin–orbit coupling, which can change them.", "The remaining notes are on the crystal's structure and ground state.", "In our tests on oxides of divalent Mn or Ni, the gap in r²SCAN with a U was mostly too narrow, by up to 1.8 eV.", "With spin–orbit coupling a gap in r²SCAN+U is usually too narrow, so it needn't be nearer the real one than the gap without.", "r²SCAN+U can choose the wrong magnetic order, or give one to a crystal that really has none."], "caution": "Some of these results are doubtful; see the notes after them.", "structure": {"cell": {"a": 6.211, "b": 12.309, "c": 9.095, "beta": 106.15}, "sites": [["Tl", "4e", 0.3494, 0.1497, 0.634], ["Ni", "2a", 0, 0, 0], ["H", "4e", -0.004, 0.1867, 0.8566], ["H", "4e", 0.0704, 0.5964, 0.7701], ["H", "4e", 0.0885, 0.1243, 0.2463], ["H", "4e", 0.3181, 0.0913, 0.2139], ["H", "4e", 0.3212, 0.6433, 0.5254], ["H", "4e", 0.3399, 0.5565, 0.4054], ["S", "4e", 0.2661, 0.6346, 0.0925], ["O", "4e", 0.0278, 0.1114, 0.8333], ["O", "4e", 0.0532, 0.6743, 0.1186], ["O", "4e", 0.161, 0.1109, 0.1652], ["O", "4e", 0.2198, 0.5669, 0.9531], ["O", "4e", 0.3007, 0.5654, 0.5018], ["O", "4e", 0.3903, 0.5674, 0.2253], ["O", "4e", 0.4082, 0.7287, 0.0786]], "relaxed_in": "r²SCAN+U (U = 2.4 eV on Ni)", "starting_structure": "a calculated one from the Materials Project"}, "values": {"gap_slope_with_pressure_meV_per_GPa": null, "gap_slope_with_log_volume_eV": null, "least_direct_gap_slope_with_log_volume_eV": null, "log_moment_slope_with_log_volume": -0.03, "hydrostatic_bulk_modulus_GPa": 29.3}, "ground_state": {"method": "r²SCAN+U", "program": "dft", "energy_above_hull_meV_per_atom": 0, "band_gap_eV": 4.83, "band_gap_with_spin_orbit_eV": 4.69, "magnetic_order": "ferromagnetic", "kind_of_order_is_decided_in_this_method": false}, "notes_on_the_results": {"notes": ["With 2% less and more volume (steps of 0.02 in ln V), and the shape and atoms relaxed, in the same magnetic order, the pressure changes by +0.62 and −0.55 GPa, which is a bulk modulus of 29.3 GPa. Each 1% of volume changes a by 0.38%, b by 0.31% and c by 0.26%, and the angles too.", "The r²SCAN+U gap changes by −17 meV when squeezed and by −3 meV when stretched. Those make no single slope. The squeezed side alone gives a dE/d ln V of 0.87 eV and the stretched side −0.17, and neither counts as a result.", "The least direct gap changes by −7 meV when squeezed and by −4 meV when stretched. Those make no single slope. The squeezed side alone gives a dE/d ln V of 0.35 eV and the stretched side −0.18, and neither counts as a result.", "The integral of the spin density's size, which is 0.07 μB per atom, changes by +0.05% when squeezed and by −0.05% when stretched, so d ln m/d ln V is −0.03. The net moment doesn't change.", "The remaining notes are on the crystal's structure and ground state.", "The magnetic order is undecided, since the lowest states are too close to rank with confidence.", "The gap depends on the order: in r²SCAN+U and on the same k-points, another state, with opposed spins and no net moment, has a gap that is 0.08 eV wider.", "The ground state's band edges weren't searched for again with spin–orbit coupling, so its gap with that may be too wide."]}, "run_times": {"this_property": ["r²SCAN+U relaxation in a fixed cell, 7 runs (62 atoms, 60 k-points, spin-polarised): from 48 s (1 step) to 3.2 min (7 steps) on 16 vCPUs (AMD EPYC), summing to 13 min.", "r²SCAN+U single point with band energies, 3 runs (62 atoms, 60 k-points, spin-polarised): from 67 s (bands at 36 k-points) to 79 s (bands at 42 k-points) on 16 vCPUs (AMD EPYC), summing to 3.6 min.", "Together these used 4.5 vCPU-hours."]}}